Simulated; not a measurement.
{"formula": "Bi2MgSe4", "space_group": "R-3m", "property": "point defect", "of": {"defect": "Sn on Bi's site"}, "method": {"name": "DD-RSH-CAM supercell at one k-point, with the atoms held where r²SCAN+rVV10 left them after a search in PBEsol, and corrected for its size", "program": "VASP 6.6.1, with our DFT code for the band gap and the permittivities, our DFT code for the step to the valence-band top, and pydefect 0.10.1 for the correction", "known_error": "Seventeen donors' levels were 0.19 eV from measured ones on average, but the six deeper than 0.1 eV were 0.4 off and the worst 1.7. Any check of this hybrid's levels against measurement, here or in the notes, used r²SCAN's step from the supercell's highest filled level to the valence-band top. None was repeated with the hybrid's own step, which is used here. That step is calculated in our DFT code, and is taken to be the same in VASP."}, "notes": ["Charges from +1 to −1 were calculated, in a supercell of 49 atoms whose images lie 10.8 Å apart. There, at one mean-value k-point, away from Γ, VASP relaxed nine defect structures with PBEsol, and then, with r²SCAN+rVV10, the best at each charge that the defect held. A relaxation stops, often at its first step in the second functional, once it is predicted to gain under 4 meV more in the first or 8 meV in the second, and that gain is counted. One that runs out of steps may have up to 50 meV left. The size correction (after Kumagai and Oba) uses a static permittivity of 14 to 53 by axis.", "Only the nearest neighbours are listed, so longer bonds may be left out.", "The remaining notes are on the crystal's structure and ground state.", "The ground state's two gaps alone don't show whether spin–orbit coupling has inverted the bands.", "Without spin–orbit coupling, the gap in r²SCAN+rVV10 of a compound of Pb, Bi or Po can be far wider than the real one, as it is in PbTe and Bi₂Te₃.", "With spin–orbit coupling a gap in r²SCAN+rVV10 is usually too narrow, unless the bands are inverted, so it needn't be nearer the real one than the gap without."], "structure": {"cell": {"a": 4.072, "c": 39.001}, "sites": [["Mg", "3a", 0, 0, 0], ["Bi", "6c", 0, 0, 0.4226], ["Se", "6c", 0, 0, 0.1296], ["Se", "6c", 0, 0, 0.2958]], "relaxed_in": "r²SCAN+rVV10", "starting_structure": "a guess, made by putting other elements into a known structure and scaling its cell"}, "values": {"host_band_gap_eV": 1.21, "stable_charges": [1, -1], "further_charges_may_be_stable": true, "transition_levels": [{"charges": "+1/-1", "above_valence_band_eV": 0.49, "below_conduction_band_eV": 0.72}]}, "ground_state": {"method": "r²SCAN+rVV10", "program": "our DFT code", "energy_above_hull_meV_per_atom": 12, "magnetic_order": "none"}, "notes_on_the_results": {"notes": ["VASP then ran DD-RSH-CAM on three of the defect's structures and on the perfect cell, with the atoms held. Those are the states that were stable in r²SCAN or might become so, and the hybrid hasn't tested any other charge. The valence-band top is the perfect cell's highest level, moved by DD-RSH-CAM's own step from its k-point to the true top, and the gap of 1.2 eV is DD-RSH-CAM's by our DFT code. These values leave out spin–orbit coupling, which narrows the ground state's gap by 0.65 eV. The step from the perfect cell's highest filled level to the valence-band top is 0.40 eV, by two DD-RSH-CAM runs in our DFT code on r²SCAN+rVV10's structures: the perfect supercell at its one k-point, and the crystal's own cell on a k-mesh. Having only one k-point shifts that level, usually downwards through the exact exchange, and counting the step from it cancels that error. DD-RSH-CAM's share of exact exchange falls from 100% at short range to 9% at long range, which is the inverse of the crystal's electronic permittivity, and is half way between at 0.4 Å.", "As the Fermi level rises through the gap, the defect's charge goes from +1 to −1. (+1/−1) lies 0.49 eV above the valence-band top and 0.72 eV below the conduction-band bottom. It takes more than one electron at once, but there the charge 0 lies 0.09 eV higher, so near that a negative U isn't shown.", "Counting from the valence-band top, the study from r²SCAN+rVV10's energies, in HSE06's gap of 1.2 eV, has (+1/−1) at 0.44 eV. That puts (+1/−1) 0.76 eV below HSE06's conduction-band bottom.", "At a charge of −1, it has 6 Se at 2.84 to 3.16 Å, where Bi had 6 Se at 2.83 to 3.10 Å. At a charge of +1, it has 6 Se at 2.69 to 2.86 Å, where Bi had 6 Se at 2.83 to 3.10 Å."]}, "run_times": {"this_property": ["Our DFT code, r²SCAN DFPT permittivity and Born charges with their ground state (7 atoms, 128 k-points, 432-point k-mesh for the density and further k-points of its own for the field's response): 47 s on 16 vCPUs (AMD EPYC).", "Our DFT code, RPA@r²SCAN dielectric matrix at one q-point with its ground state (7 atoms, 4 k-points, 779 empty bands, 150 eV screening cutoff): 8 s on 16 vCPUs (AMD EPYC).", "Our DFT code, DD-RSH-CAM single point (7 atoms, 100 k-points): 40 s on 16 vCPUs (AMD EPYC).", "Our DFT code, DD-RSH-CAM's screened stand-in single point with band energies (7 atoms, 100 k-points, bands at 3 k-points): 89 s on 16 vCPUs (AMD EPYC).", "Our DFT code, r²SCAN single point, 2 runs (7 atoms): 7 s (64 k-points) and 13 s (256 k-points) on 4 vCPUs (AMD EPYC).", "Our DFT code, r²SCAN single point with band energies, 2 runs (7 atoms, 64 k-points): 6 s (bands at 3 k-points) and 12 s (bands at 48 k-points) on 4 vCPUs (AMD EPYC).", "Our DFT code, HSE06 single point with band energies (7 atoms, 100 k-points, bands at 3 k-points): 56 s on 16 vCPUs (AMD EPYC).", "Our DFT code, r²SCAN single point with band energies (7 atoms, 98 k-points, bands at 4 k-points): 7 s on 4 vCPUs (AMD EPYC).", "Our DFT code, r²SCAN DFPT Γ-point phonons, permittivity and Born charges with their ground state (7 atoms, 128 k-points, 432-point k-mesh for the density and further k-points of its own for the field's response): 67 s on 16 vCPUs (AMD EPYC).", "pydefect, finite-size charge corrections, 11 runs: 2 to 4 s each on 4 vCPUs, summing to 26 s.", "Our DFT code, DD-RSH-CAM single point of the perfect supercell for the step to the valence-band top (49 atoms, 1 k-point): 14 s on 16 vCPUs (Intel Xeon).", "Our DFT code, DD-RSH-CAM single point with band edges for the step to the valence-band top (7 atoms, 98 k-points): 10 s on 16 vCPUs (Intel Xeon).", "Its runs, timed or not, include those on the perfect crystal, and the semilocal search for the defect's structures."]}}